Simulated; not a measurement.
{"formula": "BaCaGa", "space_group": "P4/nmm", "property": "magnetic ground state among collinear orders", "method": {"name": "r²SCAN", "program": "dft", "known_error": "On metals with no moment on V to Ni or in an f shell in our tests, it told rightly whether a magnet has a net moment or is an antiferromagnet in 4 of 7, gave moments to 7 of 18 that have no magnetic order, and made weak magnets' moments several times too large. Its competing phases and elements may have used any of our builds. Put on one zero, their energies agreed within 0.13 meV per atom in nine of ten, but about one magnetic run in fifty ended in another state."}, "notes": ["The moments are spins alone, and a site's is that within a sphere whose radius is about 0.4 of its atom's shortest bond."], "caution": "Some of these results are doubtful; see the notes after them.", "values": {"magnetic_order": "ferromagnetic", "kind_of_order_is_decided_in_this_method": true, "net_moment_μB_per_formula_unit": 0.92, "magnetisation_T": 0.097, "site_moments_μB": {"Ba": 0.06, "Ca": 0.08, "Ga": 0.33}, "spin_polarisation_at_fermi_level_percent": -76, "list_of_orders": [{"order": "parallel spins", "energy_meV_per_magnetic_atom": 0}, {"order": "spins opposed in none of the Ga–Ga pairs at 5.14 Å, none at 5.18 Å and all at 5.89 Å", "energy_meV_per_magnetic_atom": 14.2}, {"order": "spins opposed in half of the Ga–Ga pairs at 5.14 Å, half at 5.18 Å and half at 5.89 Å (0.2 μB on Ga)", "energy_meV_per_magnetic_atom": 18.8}, {"order": "spins opposed in none of the Ga–Ga pairs at 5.14 Å, all at 5.18 Å and all at 5.89 Å (0.2 μB on Ga)", "energy_meV_per_magnetic_atom": 25}]}, "structure": {"origin_choice": 2, "cell": {"a": 5.141, "c": 8.324}, "sites": [["Ba", "2c", 0.25, 0.25, 0.3666], ["Ca", "2a", 0.75, 0.25, 0], ["Ga", "2c", 0.25, 0.25, 0.7782]], "relaxed_in": "r²SCAN", "starting_structure": "a calculated one from the Alexandria database"}, "ground_state": {"method": "r²SCAN", "program": "dft", "energy_above_hull_meV_per_atom": 31}, "notes_on_the_results": {"notes": ["By their coarse meshes of k-points, the list's energies can be several meV off.", "The polarisation is averaged over about 0.1 eV, and is negative since it favours the minority spin.", "DFT often gives a metal weak moments that the real one lacks, so this one's may not be real.", "This is the lowest state found from seven collinear starts. The list's distances and energies, per Ga, are from rougher runs with fewer k-points, on the structure relaxed from parallel spins. With the two compared states relaxed and with the full k-points, the best other state lies 12.1 meV per Ga higher. The list leaves out further states, from +28 up."]}}